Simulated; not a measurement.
{"series": "K through openings in monolayer 1H-MoS₂", "what_changes": "the opening", "about": "These values are gathered from the members' own records, and the series may have further members that aren't given here. A pair of members is compared in the methods that have both. The methods disagree on it if two put it in opposite orders, each by more than any stated margin, and it's otherwise too close to tell if one is within that margin. Signs are counted likewise. A percentage is null where the mean size is within the margin. Agreement between methods doesn't show that they're right.", "quantities": [{"quantity": "the barrier for one neutral atom to pass through, from where it lands on the upper face (0 where it falls into the opening; a low one can hide a deep trap, as it leaves out the energy to get away), in eV", "methods_and_checks": ["Plane-wave PAW DFT in our DFT code, on a neutral, free-standing sheet. r²SCAN+rVV10 (in TaS₂ and NbS₂, rev-vdW-DF2) relaxed the minima and paths, which the learned potential PET-MAD-S 1.6 proposed, and the other functionals are single points at its structures. The barriers are unchecked, as we found no measured one for a metal's passage through a known opening. Against related measurements, mostly on supported sheets or bulk crystals, r²SCAN+rVV10 missed two of our marks. Taking a top under the free atom's energy plus 0.3 eV as passable, it gave 4 of 5 reported outcomes (3 of them inferred with DFT's help), but not the only one that was blocked, Au at bilayer silica. For K on graphene it gave a binding 46% (0.46 eV) stronger, and a height just over 7% lower, than those on graphite, against marks of 25% and 7%. It met our marks on 6 bond lengths in graphene's holes (1.2% off on average; 4 are EXAFS fits of N-doped carbon powders) and on adatoms' sites and magnetism (5 of 6 right, but not Co's site). The search can miss a lower path or minimum. A second one, with other random starts and twice the effort, moved 5 of 58 random cases' barriers by over 0.1 eV: one down by 0.4 eV (53%), and four up by 8 to 14%. Another learned potential led DFT to a barrier over 0.1 eV lower in 2 of 27 (by 4 to 5%), and to such a deeper minimum in 1 of 28 (by 7% of its binding). Cells about twice as large moved 10 barriers by 0.05 eV on average (1.5% of their mean, but 45% of the smallest), and their binding energies by up to 7%, though the cases that depend most on the k-mesh weren't among them. In 4 cases VASP, on the same structures, differed by up to 0.02 eV in the barrier (at most 8%) and up to 0.13 eV in the binding energy (29% of that one)."], "members": [{"member": "Nb in place of one Mo", "r²SCAN+rVV10": 11.97, "HSE06+rVV10": 11.63, "rev-vdW-DF2": 11.6, "RPBE": 12.17}, {"member": "O in place of both S atoms of one column", "r²SCAN+rVV10": 9.48, "HSE06+rVV10": 8.83, "rev-vdW-DF2": 9.26, "RPBE": 9.76}, {"member": "O in place of one S of the upper face", "r²SCAN+rVV10": 10.25, "HSE06+rVV10": 9.7, "rev-vdW-DF2": 9.96, "RPBE": 10.42}, {"member": "Re in place of one Mo", "r²SCAN+rVV10": 10.38, "HSE06+rVV10": 10.11, "rev-vdW-DF2": 9.99, "RPBE": 10.58}, {"member": "a 21.8° tilt boundary of pentagons and heptagons, with Mo–Mo bonds", "r²SCAN+rVV10": 7.75, "HSE06+rVV10": 7.46, "rev-vdW-DF2": 7.6, "RPBE": 8.16}, {"member": "a 21.8° tilt boundary of pentagons and heptagons, with S–S bonds", "note": "In r²SCAN+rVV10 the cell's moment is 3 μB at the upper landing and 1 at the top, so the barrier assumes that the spin changes freely on the way.", "r²SCAN+rVV10": 6.87, "HSE06+rVV10": 6.83, "rev-vdW-DF2": 6.53, "RPBE": 7.19}, {"member": "no defect", "r²SCAN+rVV10": 10.74, "HSE06+rVV10": 10.33, "rev-vdW-DF2": 10.35, "RPBE": 10.91}, {"member": "one Mo vacancy", "r²SCAN+rVV10": 2.76, "HSE06+rVV10": 2.41, "rev-vdW-DF2": 2.62, "RPBE": 2.9}, {"member": "one S vacancy in the upper face", "r²SCAN+rVV10": 10.03, "HSE06+rVV10": 9.68, "rev-vdW-DF2": 9.65, "RPBE": 10.08}, {"member": "two S vacancies, one in each face and as close as they can be", "r²SCAN+rVV10": 7.79, "HSE06+rVV10": 7.24, "rev-vdW-DF2": 7.59, "RPBE": 8.18}, {"member": "two neighbouring S vacancies in the upper face", "r²SCAN+rVV10": 9.43, "HSE06+rVV10": 9.2, "rev-vdW-DF2": 9.18, "RPBE": 9.57}, {"member": "a vacancy of one Mo and three of its S neighbours (cut from the upper face)", "r²SCAN+rVV10": 3.5, "HSE06+rVV10": 3.23, "rev-vdW-DF2": 3.4, "RPBE": 3.57}, {"member": "two neighbouring empty S columns", "r²SCAN+rVV10": 5.15, "HSE06+rVV10": 4.79, "rev-vdW-DF2": 5.24, "RPBE": 5.68}, {"member": "three empty S columns about one ring", "r²SCAN+rVV10": 5.18, "HSE06+rVV10": 4.66, "rev-vdW-DF2": 5.35, "RPBE": 5.9}, {"member": "a vacancy of one Mo and all its six S neighbours", "r²SCAN+rVV10": 1.62, "HSE06+rVV10": 1.34, "rev-vdW-DF2": 1.38, "RPBE": 1.74}], "agreement": {"margin": 0.1, "all methods": {"on_each_member's_sign": {"agree": 15, "disagree": 0}, "on_each_pair's_order": {"agree": 100, "disagree": 2}}, "HSE06+rVV10 against r²SCAN+rVV10": {"on_each_member's_sign": {"agree": 15, "disagree": 0}, "on_each_pair's_order": {"agree": 101, "disagree": 0, "too_close_to_tell": 4}, "mean_difference": -0.364, "mean_absolute_difference_as_percent_of_the_mean_size": 4.8, "mean_absolute_difference_in_changes_between_members_as_percent_of_their_mean_size": 4.6}, "rev-vdW-DF2 against r²SCAN+rVV10": {"on_each_member's_sign": {"agree": 15, "disagree": 0}, "on_each_pair's_order": {"agree": 101, "disagree": 0, "too_close_to_tell": 4}, "mean_difference": -0.213, "mean_absolute_difference_as_percent_of_the_mean_size": 3.3, "mean_absolute_difference_in_changes_between_members_as_percent_of_their_mean_size": 5.0}, "RPBE against r²SCAN+rVV10": {"on_each_member's_sign": {"agree": 15, "disagree": 0}, "on_each_pair's_order": {"agree": 102, "disagree": 0}, "mean_difference": 0.261, "mean_absolute_difference_as_percent_of_the_mean_size": 3.5, "mean_absolute_difference_in_changes_between_members_as_percent_of_their_mean_size": 5.4}}}, {"quantity": "the atom's binding energy in the deepest minimum that was found at the opening with the sheet's atoms in their places, from the free atom (positive where it binds), in eV", "methods_and_checks": ["Plane-wave PAW DFT in our DFT code, on a neutral, free-standing sheet. r²SCAN+rVV10 (in TaS₂ and NbS₂, rev-vdW-DF2) relaxed the minima and paths, which the learned potential PET-MAD-S 1.6 proposed, and the other functionals are single points at its structures. The barriers are unchecked, as we found no measured one for a metal's passage through a known opening. Against related measurements, mostly on supported sheets or bulk crystals, r²SCAN+rVV10 missed two of our marks. Taking a top under the free atom's energy plus 0.3 eV as passable, it gave 4 of 5 reported outcomes (3 of them inferred with DFT's help), but not the only one that was blocked, Au at bilayer silica. For K on graphene it gave a binding 46% (0.46 eV) stronger, and a height just over 7% lower, than those on graphite, against marks of 25% and 7%. It met our marks on 6 bond lengths in graphene's holes (1.2% off on average; 4 are EXAFS fits of N-doped carbon powders) and on adatoms' sites and magnetism (5 of 6 right, but not Co's site). The search can miss a lower path or minimum. A second one, with other random starts and twice the effort, moved 5 of 58 random cases' barriers by over 0.1 eV: one down by 0.4 eV (53%), and four up by 8 to 14%. Another learned potential led DFT to a barrier over 0.1 eV lower in 2 of 27 (by 4 to 5%), and to such a deeper minimum in 1 of 28 (by 7% of its binding). Cells about twice as large moved 10 barriers by 0.05 eV on average (1.5% of their mean, but 45% of the smallest), and their binding energies by up to 7%, though the cases that depend most on the k-mesh weren't among them. In 4 cases VASP, on the same structures, differed by up to 0.02 eV in the barrier (at most 8%) and up to 0.13 eV in the binding energy (29% of that one)."], "members": [{"member": "Nb in place of one Mo", "r²SCAN+rVV10": 3.78, "HSE06+rVV10": 3.87, "rev-vdW-DF2": 3.49, "RPBE": 3.14}, {"member": "O in place of both S atoms of one column", "r²SCAN+rVV10": 2.39, "HSE06+rVV10": 2.37, "rev-vdW-DF2": 2.05, "RPBE": 1.59}, {"member": "O in place of one S of the upper face", "r²SCAN+rVV10": 2.41, "HSE06+rVV10": 2.37, "rev-vdW-DF2": 2.07, "RPBE": 1.6}, {"member": "Re in place of one Mo", "r²SCAN+rVV10": 2.13, "HSE06+rVV10": 2.19, "rev-vdW-DF2": 1.88, "RPBE": 1.5}, {"member": "a 21.8° tilt boundary of pentagons and heptagons, with Mo–Mo bonds", "r²SCAN+rVV10": 3.4, "HSE06+rVV10": 3.51, "RPBE": 2.6}, {"member": "a 21.8° tilt boundary of pentagons and heptagons, with S–S bonds", "r²SCAN+rVV10": 3.13, "HSE06+rVV10": 3.22, "rev-vdW-DF2": 2.72, "RPBE": 2.32}, {"member": "no defect", "r²SCAN+rVV10": 1.94, "HSE06+rVV10": 1.91, "rev-vdW-DF2": 1.62, "RPBE": 1.22}, {"member": "one Mo vacancy", "r²SCAN+rVV10": 3.59, "HSE06+rVV10": 3.69, "rev-vdW-DF2": 3.2, "RPBE": 2.84}, {"member": "one S vacancy in the upper face", "r²SCAN+rVV10": 3.02, "HSE06+rVV10": 3.09, "rev-vdW-DF2": 2.63, "RPBE": 2.26}, {"member": "two S vacancies, one in each face and as close as they can be", "r²SCAN+rVV10": 2.97, "HSE06+rVV10": 3.03, "rev-vdW-DF2": 2.6, "RPBE": 2.23}, {"member": "two neighbouring S vacancies in the upper face", "r²SCAN+rVV10": 3.05, "HSE06+rVV10": 3.08, "rev-vdW-DF2": 2.7, "RPBE": 2.34}, {"member": "a vacancy of one Mo and three of its S neighbours (cut from the upper face)", "r²SCAN+rVV10": 3.02, "rev-vdW-DF2": 2.71, "RPBE": 2.36}, {"member": "two neighbouring empty S columns", "r²SCAN+rVV10": 3.28, "HSE06+rVV10": 3.39, "rev-vdW-DF2": 2.9, "RPBE": 2.54}, {"member": "three empty S columns about one ring", "r²SCAN+rVV10": 3.42, "HSE06+rVV10": 3.27, "rev-vdW-DF2": 3.27, "RPBE": 2.89}, {"member": "a vacancy of one Mo and all its six S neighbours", "r²SCAN+rVV10": 3.56, "HSE06+rVV10": 3.48, "rev-vdW-DF2": 3.28, "RPBE": 2.91}]}]}